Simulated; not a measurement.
{"film": "amorphous Ga–Zn oxide (Ga:Zn = 1:1)", "defect": "one added H", "method": "Plane-wave PAW DFT in VASP 6.6.1, with the potentials In_d, Ga_d_GW, Zn, O and H, at 450 eV, in a periodic amorphous cell of about 72 metal atoms, made self-consistent at the one k-point (¼, ¼, ¼). Each run begins with a rough one in PBEsol, which in a charged cell gives a BRMIX warning, as it starts from neutral atoms. Every run is a single point at a structure that r²SCAN relaxed in our DFT code, in a cell that a learned potential had quenched. A defect's structure is a minimum from a search about one site. It needn't be the lowest there, nor its charge the stable one. The cell has one defect for about 100 O, and a uniform background cancels any charge. Its O are matched to the perfect film's by the least movement, which also names any vacant site, and a distance from the defect is from the nearest of that site and its H. r²SCAN and LAK are meta-GGAs, and HSE06 is a screened hybrid. A quadrupole coupling, as NMR sees it, is C_Q = eQV_zz/h, where V_zz is the largest principal value in size of the electric field gradient at the nucleus, with the atoms at rest and no spin. η is that tensor's asymmetry, from 0 to 1, and near 1 the sign of C_Q means little. Q is 2.85783 for ²H, −25.58 for ¹⁷O, 772 for ¹¹⁵In, 107 for ⁷¹Ga and 122 for ⁶⁷Zn, in mb (Pyykkö, Mol. Phys. 116, 1328, 2018), the last good to 8%. The cores are frozen, so their polarisation is left out. The atoms described are any H, any hydroxyl's O, the nearest metal to any H on metal and, where electrons are trapped, the nearby metal or pair of metals whose spheres gain most s electrons in r²SCAN. Beside an H, those must also match the metals that hold the electrons in our DFT code. If that leaves no O or no metal, the most changed one is added, which is that within 4 Å whose 1s level the defect moves most, up or down. In, Ga and Zn count as bonded to O within 2.65, 2.35 and 2.5 Å, and to H within 2.45, 2.2 and 2.25, and H to O within 1.3.", "film's_making": "The film is modelled by 8 cubic, periodic and stoichiometric cells of 162 atoms, with no surface and no hydrogen of their own. A learned potential cooled each from a melt, at 10 K/ps from 1,900 to 700 K, at no pressure. r²SCAN relaxed the cells to zero pressure, though a cube keeps a shear stress of about 1 GPa, and aged them: it put a vacancy (neutral, and +2) or a proton at each O, or a hydride beside each metal atom, relaxed, undid that and relaxed again, and kept any form that was over 0.04 eV lower with no O–O or metal–metal bond. A wider search can still find lower ones. A sputtered or ALD film isn't made so, and its structure may differ.", "known_errors": "Against PySCF's r²SCAN with all electrons in 11 small molecules, the gradients at In, Ga and Zn were on average 10 to 12% too small with the usual potentials, and 2 to 4% with semicore ones, which free the next s and p shells. With either they were about 4% too small at O, and 3% too large at H. In four cells of amorphous InGaZnO₄, semicore potentials raised In's by 10%, Ga's by 9% and Zn's by 4%. No value here is corrected for that. In five defects' cells with the usual potentials, a cutoff of 600 eV or four k-points moved an element's in r²SCAN by under 1% on average. No larger cell was tried, and no second code has repeated a film.", "lab_check": "Against seven measured couplings of Zn, Ga and O in crystalline oxides and hydroxides, r²SCAN's median miss was 20%, which misses our bar of 15%, LAK's 20% and HSE06's 18%. r²SCAN's were 20 to 26% too small at three Ga, 43% at the one Zn, and up to 17% too large at three O. With semicore potentials, which we tried afterwards, its median miss was 18%. We found none at In or H, or in a film.", "series": "Quadrupole couplings: added H atoms in amorphous Ga–Zn oxide (Ga:Zn = 1:1)", "cell": {"name": "cell 8, site 161", "atoms_with_no_defect": "Ga36 Zn36 O90", "side_Å": 12.65, "film's_density_g/cm³": 5.17}, "charge": "−1", "hydrogen_is": "H on metal", "atoms_within_4_Å_of_the_defect_or_described_below,_by_their_numbers_in_this_cell,_xyz_in_Å": "H 162: 0.00 0.00 0.00; Ga 3: 0.74 -1.29 -0.43; Zn 60: -0.22 2.10 -0.04; O 146: -1.54 1.15 1.28; O 93: 1.14 1.75 1.37; O 161: 2.52 -0.15 -0.49; O 76: -0.46 -1.76 -1.87; O 141: 0.20 -2.35 1.16; O 140: -0.35 1.80 -1.94; Ga 4: -0.14 1.06 2.52; Zn 52: -2.77 -0.42 0.83; Ga 10: 2.77 1.36 0.62; Ga 15: -0.73 -1.97 2.72; O 136: 0.12 -0.48 3.44; O 110: 1.66 -2.89 -1.04; Zn 48: 0.81 1.18 -3.34; O 82: -3.25 -1.48 -0.77; O 148: -2.44 -1.65 2.27; Zn 69: -1.94 1.42 -2.91; Ga 13: -2.29 -1.95 -2.30; Ga 11: 3.37 -0.35 -2.10; O 95: 2.06 -0.23 -3.41", "about_this_form": ["A wider search in r²SCAN has since found a lower form at this site and charge.", "The perfect film here is a lower form of the cell, to which the search for this defect led.", "This form came from a search for H on metal, which usually isn't the lowest at this charge: in r²SCAN a hydroxyl beside a metal–metal bond is often lower."], "nuclei": [{"nucleus": "²H of atom 162", "is": "an H on metal", "neighbours_(and_how_many_O_each_metal_has)": "Ga at 1.55 Å (4 O), Zn at 2.11 Å (4 O); nearest O at 2.31 and 2.49 Å", "C_Q_MHz": {"r²SCAN": 0.086, "LAK": 0.089, "HSE06": 0.086}, "η": {"r²SCAN": 0.05, "LAK": 0.05, "HSE06": 0.05}}, {"nucleus": "¹⁷O of atom 110", "is": "the most changed O within 4 Å", "neighbours_(and_how_many_O_each_metal_has)": "Zn at 1.93 Å (4 O), Ga at 1.94 Å (4 O), Ga at 1.96 Å (5 O)", "from_the_defect_Å": 3.5, "in_the_perfect_film": "Ga at 1.86 Å (4 O), Ga at 1.87 Å (4 O), Zn at 1.98 Å (4 O)", "moved_from_there_Å": 0.38, "in_the_perfect_film_in_r²SCAN": {"C_Q_MHz": 5.31, "η": 0.33}, "C_Q_MHz": {"r²SCAN": -3.98, "LAK": -3.8, "HSE06": -4.07}, "η": {"r²SCAN": 0.69, "LAK": 0.68, "HSE06": 0.7}}, {"nucleus": "⁷¹Ga of atom 3", "is": "the nearest metal to an H on metal", "neighbours": "O at 1.93, 1.94, 1.99 and 2.11 Å; H at 1.55 Å; nearest metal Ga at 2.83 Å", "from_the_defect_Å": 1.55, "in_the_perfect_film": "O at 1.79, 1.87, 1.90 and 1.90 Å; nearest metal Ga at 3.08 Å", "moved_from_there_Å": 0.25, "in_the_perfect_film_in_r²SCAN": {"C_Q_MHz": -14.8, "η": 0.93}, "C_Q_MHz": {"r²SCAN": -35.6, "LAK": -35.9, "HSE06": -36.9}, "η": {"r²SCAN": 0.27, "LAK": 0.27, "HSE06": 0.27}}], "other_atoms_within_4_Å": {"columns": "the atom (and its neighbours), its distance from the defect in Å, C_Q in MHz in the perfect film in r²SCAN, the same here in r²SCAN, LAK and HSE06, and η here in r²SCAN", "rows": ["Zn 60 (4 O and 1 H, was 4 O) 2.11 -24.3 -22.8 -23.2 -23.6 0.66", "O 146 (GaZn3) 2.31 2.08 -2.37 -2.26 -2.49 0.83", "O 93 (Ga2Zn) 2.49 4.79 5.19 4.89 5.31 0.66", "O 161 (Ga3) 2.57 6.04 5.46 5.10 5.67 0.47", "O 76 (Ga3, was Ga2) 2.61 -5.88 3.23 -2.94 3.42 0.97", "O 141 (Ga3) 2.63 6.21 5.02 4.63 5.24 0.53", "O 140 (Zn4) 2.67 2.99 3.23 3.10 3.27 0.59", "Ga 4 (4 O) 2.73 14.1 -11.4 -11.4 -12.1 0.83", "Zn 52 (4 O) 2.92 21.6 20.5 20.8 20.8 0.20", "Ga 10 (4 O) 3.15 -18.8 -10.9 -11.0 -11.3 0.49", "Ga 15 (4 O) 3.44 16.9 13.4 13.4 13.9 0.19", "O 136 (Ga2Zn) 3.47 5.83 5.99 5.59 6.16 0.20", "Zn 48 (4 O) 3.64 -21.4 -20.1 -20.1 -21.0 0.16", "O 82 (Ga2Zn) 3.65 4.26 5.27 4.93 5.48 0.13", "O 148 (GaZn2) 3.72 5.02 5.02 4.57 5.23 0.09", "Zn 69 (4 O, was 5 O) 3.78 -36.0 41.1 41.9 41.7 0.69", "Ga 13 (5 O, was 4 O) 3.79 7.9 -6.2 -6.2 -6.5 0.37", "Ga 11 (4 O) 3.98 -6.2 10.6 10.7 11.2 0.69", "O 95 (Ga2Zn) 3.99 5.65 5.66 5.26 5.85 0.35"]}, "run_times": ["r²SCAN ground state, with core levels and field gradients, in VASP, 2 runs (162 to 163 atoms): 504 to 736 s each on 16 vCPUs (AMD EPYC).", "LAK ground state, with core levels and field gradients, in VASP (163 atoms): 419 s on 16 vCPUs (AMD EPYC).", "HSE06 ground state, with core levels and field gradients, in VASP (163 atoms): 3,711 s on 16 vCPUs (AMD EPYC)."]}